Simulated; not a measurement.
{"step": "CHCHC* → C2H2* + C*", "face": "Rh(100)", "about": "Part of a network of reactions for the thermal atomic layer deposition of Rh on itself. The slab was cut from the crystal at rev-vdW-DF2's lattice (a = 3.811 Å), and is 7.6 Å thick, with its lowest 60% of atoms held. In rev-vdW-DF2 its surface energy is 14% above that of the lowest face that was tried, (111). In rev-vdW-DF2's tests of this slab with Cl, CO and an adatom, a finer k-mesh than the energies' moved an energy of adsorption by up to 0.01 eV (0.6%), a wider cell (where the site was the same) by 0.007 eV (0.4%), and more held layers by 0.02 eV (1.1%), where the percentages are of those energies' mean size.", "method": "Plane-wave PAW DFT in our DFT code. rev-vdW-DF2 made the structures and vibrations, from starts that learned potentials proposed, and r²SCAN+rVV10, optB88-vdW and RPBE are single points on those structures. optB88-vdW is close kin to rev-vdW-DF2, so their agreement shows little, and RPBE has no dispersion, so it binds large fragments too weakly. A star marks what is adsorbed. Each fragment is alone in its cell on a clean face, where a film that grows is crowded and rough. Energies are electronic, with no zero-point energy unless they say so. The slab is Rh80, with its lowest 48 atoms held, in a cell of 1.16 nm² by 22.5 Å, with a dipole correction. Its k-mesh is 2×2 shifted for structures and 3×3 for energies, which are extrapolated from a Gaussian smearing of 0.2 eV. Each energy had a search for lower electronic states. rev-vdW-DF2's also tested for a magnet, and the other methods have spin only where it found one. Wavenumbers are with the slab held still, so by the reduced mass the stretch of a bond to one of its atoms is too low, by up to about half where that atom is much the lighter. Reactants and products are each at their lowest found, and apart, from runs that aren't among those timed here. Atoms count as bonded within 1.22 times the sum of their covalent radii plus 0.1 Å, and hollows of different stacking aren't told apart.", "search": "The learned potential PET-MAD began 18 scans and 40 guesses with the bonds half made, and refined the lowest, which it also tried at 24 other places. Another learned potential climbed from 32 copies of the lowest tops. DFT tried 2 of the lowest paths, and a lower one may exist. Moves between sites and conformers are taken to be faster than the step. One calculator jumped between all these structures, which is the likely cause of any warning on its trajectory's energy.", "known_errors": ["Against 15 barriers of small molecules on Ru, Rh, Ir and NiAl, derived from measurements (three are those of functionals that match molecular beams, one of them RPBE), the mean absolute error was 0.41 eV (46% of the mean size) in rev-vdW-DF2, 0.50 (55%) in r²SCAN+rVV10, 0.35 (39%) in optB88-vdW and 0.16 (18%) in RPBE. On average rev-vdW-DF2 put the 7 from the gas 0.56 eV (77%) too low, the 5 splittings on the surface 0.29 eV (31%) too low and the 3 recombinations 0.28 eV (22%) too high. In rev-vdW-DF2, 29 differences between them of over 0.2 eV (0.87 on average) were 58% off, and 86% had the right sign. So rev-vdW-DF2 missed our pass mark (0.2 eV and 25%, with differences under 50% off and 85% right in sign). RPBE met it. Trends between faces are barely tested. No measured case had a halogen, a precursor or a large ligand, or was on Mo or a silicide.", "A random 162 steps were searched again on PET-MAD alone, about three times as hard and from another seed. In rev-vdW-DF2 its top was over 0.1 eV lower (about 14% of a typical barrier) in 24, and that much higher in 11. Only 10 of the lower ones were converged saddles that lead to the products, and those were at most 0.5 eV lower.", "As a test of the program alone, VASP made r²SCAN+rVV10 single points on the same structures for 1099 steps of smaller fragments without spin. Its barriers differed from our DFT code's by a mean 0.004 eV (0.6% of their mean size), and by at most 0.03."], "outcome": "The top is a saddle that was converged on DFT's forces, with a negative curvature along its mode. DFT relaxations from its two sides gave the structures before and after it. Those could stop at 0.05 eV/Å, so either may be a shelf and no true minimum.", "top_above_the_reactants_eV": {"rev-vdW-DF2": 0.28, "r²SCAN+rVV10": 0.26, "optB88-vdW": 0.41, "RPBE": 0.4, "range": "0.15 eV, 44% of their mean size (0.15 eV without RPBE)"}, "reaction_energy_eV": {"rev-vdW-DF2": -1.18, "r²SCAN+rVV10": -1.29, "optB88-vdW": -1.09, "RPBE": -1.07, "range": "0.22 eV, 19% of their mean size (0.20 eV without RPBE)", "signs": "agree"}, "rates": {"about": "By transition-state theory, at kT/h over the highest in free energy of the top and the two sides, with no tunnelling, diffusion or count of equivalent paths. Where two fragments meet, a constant is per site, and is to be multiplied by both coverages. The adsorbate's atoms vibrate harmonically on a rigid slab, with imaginary modes and those under 50 cm⁻¹ raised to that, which understates the entropy of what is loosely bound.", "°C": [200, 300, 400], "forward": {"rev-vdW-DF2_zero_point_change_to_the_top_eV": -0.08, "rev-vdW-DF2_prefactor_over_the_top_at_300_°C_per_s": "5.5e+12", "log10_rate_constant_per_s": {"rev-vdW-DF2": [10.6, 11.0, 11.3], "r²SCAN+rVV10": [10.8, 11.2, 11.5], "optB88-vdW": [9.1, 9.8, 10.3], "RPBE": [9.3, 10.0, 10.4], "range": [1.7, 1.4, 1.2], "range_without_RPBE": [1.7, 1.4, 1.2]}}, "backward": {"rev-vdW-DF2_zero_point_change_to_the_top_eV": -0.02, "rev-vdW-DF2_prefactor_over_the_top_at_300_°C_per_s": "6.9e+12", "log10_rate_constant_per_s": {"rev-vdW-DF2": [-2.5, 0.2, 2.1], "r²SCAN+rVV10": [-3.5, -0.6, 1.4], "optB88-vdW": [-3.0, -0.2, 1.7], "RPBE": [-2.6, 0.1, 2.0], "range": [1.0, 0.8, 0.7], "range_without_RPBE": [1.0, 0.8, 0.7]}}}, "in_rev-vdW-DF2": {"apart": {"CHCHC*": "C to 3 Rh; C to 1 Rh; C to 2 Rh", "C2H2*": "C to 2 Rh (×2)", "C*": "C to 5 Rh"}, "along_the_path": {"before": {"eV_against_the_top_on_the_structures_mesh": -0.13, "parting_C1–C2_Å": 1.48, "bonded": "C to 4 Rh (×2); C to 2 Rh"}, "top": {"eV_against_the_top_on_the_structures_mesh": 0.0, "parting_C1–C2_Å": 1.74, "bonded": "C to 5 Rh; C to 2 Rh (×2)"}, "after": {"eV_against_the_top_on_the_structures_mesh": -1.04, "parting_C1–C2_Å": 2.69, "bonded": "C to 5 Rh; C to 2 Rh (×2)"}}, "at_the_top": {"bonds_to_the_slab_Å": {"C1–Rh(s)": [2.0, 2.0, 2.08, 2.08, 2.4], "C2–Rh(s)": [2.12, 2.12], "C4–Rh(s)": [2.12, 2.12]}, "own_bonds_Å": {"C1–C2": 1.74, "C2–H3": 1.09, "C2–C4": 1.46, "C4–H5": 1.11}, "bader_charge_e": -0.73, "bader_charges_e": {"C1": -0.45, "C2": -0.21, "H3": 0.09, "C4": -0.23, "H5": 0.07}, "work_function_eV": {"clean": 5.37, "with_it": 5.05}, "d_band_centre_of_the_bonded_atoms_when_clean_eV": -1.78, "largest_move_of_a_slab_atom_Å": 0.2, "wavenumbers_cm-1": "332i 223 281 361 404 453 526 574 674 822 983 1032 1146 2896 3042", "structure_Å": "C1 0.00 0.00 0.54; C2 0.00 -1.40 1.58; H3 0.00 -1.01 2.60; C4 0.00 -2.85 1.38; H5 0.00 -3.40 2.35; Rh(s) 0.00 0.13 -1.85; Rh(s) 1.51 -1.23 0.10; Rh(s) 1.36 1.50 0.08; Rh(s) -1.51 -1.23 0.10; Rh(s) -1.36 1.50 0.08; Rh(s) 1.32 -3.87 0.08; Rh(s) -1.32 -3.87 0.08"}}, "run_times": ["a search for a fragment's poses with the learned potential PET-MAD (85 atoms): 657 s on 16 vCPUs (Intel Xeon).", "a search for a step's saddles with the learned potential PET-MAD (85 atoms): 557 s on 16 vCPUs (AMD EPYC).", "rev-vdW-DF2 search for a saddle and its ends in our DFT code, with the learned potential PET-MAD choosing the steps (85 atoms): 686 s on 16 vCPUs (AMD EPYC).", "rev-vdW-DF2 relaxation of a slab in our DFT code (80 atoms): 67 s on 16 vCPUs (Intel Xeon).", "rev-vdW-DF2 single point on a slab in our DFT code, with a search for lower electronic states, 3 runs (80 to 85 atoms): 26 to 1,119 s each on 16 vCPUs (AMD EPYC, Intel Xeon).", "r²SCAN+rVV10 single point on a slab in our DFT code, with a search for lower electronic states, 2 runs (80 to 85 atoms): 194 to 309 s each on 16 vCPUs (AMD EPYC, Intel Xeon).", "optB88-vdW single point on a slab in our DFT code, with a search for lower electronic states, 2 runs (80 to 85 atoms): 98 to 120 s each on 16 vCPUs (Intel Xeon).", "RPBE single point on a slab in our DFT code, with a search for lower electronic states, 2 runs (80 to 85 atoms): 41 to 110 s each on 16 vCPUs (Intel Xeon).", "searches for saddles and their ends with a learned potential, and not DFT (85 atoms): 23 s on one shared H100.", "rev-vdW-DF2 force constants of an adsorbate by finite differences in our DFT code (85 atoms): 1,668 s on 16 vCPUs (Intel Xeon)."]}